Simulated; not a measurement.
{"material": "amorphous LaAlO₃", "defect": "holes trapped by the film itself, singly and as a closed-shell pair", "method": "These results are calculated by density functional theory, in the hybrid HSE06 unless a key names another functional. The film is modelled by 6 periodic cells, with no surface, which were chosen from 8 for a low energy and a wide gap. First the learned potential PET-MAD-S 1.6 quenched them from the melt at about 60 K/ps, with springs to keep hot anions from pairing. r²SCAN then aged each by keeping whichever of over 100 local disturbances lowered it, and r²SCAN+rVV10 relaxed it to zero stress. Plain r²SCAN then relaxed its atoms once more. Each site is one cell, with the deepest trap that was found in it at each charge. A pair can lie elsewhere than a single carrier, or switch several bonds, so U needn't be one trap's. Our plane-wave PAW DFT code relaxed each charge at fixed volume and spin, first in r²SCAN (500 eV) from distorted starts and from the neighbouring charges' structures, and then in HSE06 (450 eV) from the best of those, at the k-point (¼, ¼, ¼), with Γ too for the band edges. Spin–orbit coupling and zero-point motion are left out. Charged cells have Kumagai and Oba's correction, and vertical levels that of Gake et al., both in our own code, with the film's dielectric constants from perturbation theory in r²SCAN, at Γ in one to three of its cells.", "known_error": "In our tests, mostly on vacancies, H and main-group guests in oxides and nitrides, a site's thermodynamic level in HSE06 moved by 0.05 eV in VASP at the same structures (root mean square), by 0.2 in a cell four times as large, and by 0.2 with 60% more starts, which moved a mean of six sites by 0.1. Most hardly moved, and a few by 1 eV or more. Those starts moved HSE06's vertical levels by 0.4 eV, and formation energies in both HSE06 and r²SCAN by 0.2, apart from two sites in Si₃N₄. Where we compared them, HSE06's gaps of such cells lay from about 1.5 eV under measured ones (SiO₂ and AlN) to about 1 over (Nb₂O₅), so whether a level near an edge is in a real film's gap isn't settled.", "check_against_measurements": "In HSE06, eleven vertical levels in amorphous oxides were 0.9 eV from measured absorption, photoemission and detrapping energies (root mean square), which misses our bar of 0.6, though an absorption also has the attraction that these leave out. The error in a change was 1.2 eV, against 2.1 for predicting none. HSE06's thermodynamic levels in two silicate glasses failed against redox potentials in melts: under 80% of pairs were in order, and changes were worse than predicting none. A melt compensates each charge and these cells don't, and the errors follow the defect's charge, by about 1 eV for each unit.", "definitions": "A level is the Fermi level at which two relaxed charges are equal in energy, whatever barrier lies between them. A vertical level keeps the atoms of its first charge, and has no attraction between electron and hole. Each method's edges are its own highest filled and lowest empty levels of the same cell with nothing added. They can be tail states, and they and the film's own traps can lie on the miscoordinated atoms that a fast quench leaves. U is the level at which a charge gains an electron less that at which it loses one. A carrier counts as spread if under about half of it lies in a sphere of 15 atoms' volume. So small a cell can't hold a shallow, hydrogen-like state. A state with no unpaired electron is spin-restricted. Each method has its own state of each charge, which is the lowest that it found, except that one with a spread carrier has to be 0.7 eV lower to count. Charges that weren't tried can be lower, as the film itself can trap further carriers. A bond is any contact within 0.45 Å of the covalent radii's sum that no third atom bridges at over 80°. An atom's spin or share is that in its Voronoi cell.", "charges_tried": ["+2", "+1", "0"], "site": "2 of 6", "the_host_cells_atoms_by_number_of_bonds_in_r2scan": {"Al": {"4": 21}, "La": {"6": 4, "7": 9, "8": 5, "9": 3}, "O": {"3": 17, "4": 43, "5": 3}}, "structure_before_relaxing_made_from_the_r2scan_host": {"lattice_angstrom": [[11.411, -0.065, 0.473], [-0.072, 11.292, -0.058], [0.481, -0.054, 11.593]], "positions_angstrom": {"Al1": [11.92, 5.52, 1.99], "Al2": [7.65, 8.76, 8.84], "Al3": [3.62, 9.73, 10.02], "Al4": [2.26, 4.85, 5.57], "Al5": [9.8, 1.09, 1.59], "Al6": [4.79, 3.87, 7.69], "Al7": [2.15, 7.43, 3.64], "Al8": [1.24, 0.4, 2.74], "Al9": [10.94, 6.61, 10.83], "Al10": [7.54, 11.59, 9.66], "Al11": [1.24, 2.41, 1.08], "Al12": [5.51, 10.56, 7.52], "Al13": [8.91, 5.59, 6.35], "Al14": [5.72, 2.47, 2.83], "Al15": [5.04, 7.95, 3.65], "Al16": [11.21, 4.38, 7.81], "Al17": [11.03, 9.11, 3.89], "Al18": [5.98, 10.92, 4.45], "Al19": [9.51, 6.64, 3.52], "Al20": [9.07, 0.08, 4.43], "Al21": [2.03, 7.95, 8.75], "La22": [8.03, 2.12, 7.08], "La23": [11.22, 7.58, 7.05], "La24": [10.89, 3.4, 4.6], "La25": [10.33, 2.48, 10.2], "La26": [11.61, 0.79, 6.89], "La27": [2.59, 9.81, 5.88], "La28": [4.68, 11.22, 0.88], "La29": [6.4, 4.93, 4.74], "La30": [2.49, 4.85, 9.91], "La31": [4.94, 7.1, 7.62], "La32": [2.52, 1.21, 9.29], "La33": [8.25, 9.52, 1.08], "La34": [7.91, 5.55, 9.33], "La35": [8.18, 4.66, 1.39], "La36": [7.71, 8.44, 5.52], "La37": [4.89, 7.22, 0.02], "La38": [5.85, 3.12, 10.69], "La39": [0.9, 8.65, 0.45], "La40": [3.65, 1.87, 5.25], "La41": [10.57, 10.08, 9.61], "La42": [3.56, 4.71, 2.23], "O43": [9.11, 0.75, 8.87], "O44": [8.82, 0.12, 2.7], "O45": [9.65, 6.81, 5.29], "O46": [10.56, 2.89, 7.22], "O47": [4.68, 3.48, 3.88], "O48": [9.83, 9.89, 4.88], "O49": [9.22, 5.48, -0.69], "O50": [0.68, 5.33, 6.11], "O51": [7.92, 3.22, 9.22], "O52": [4.08, 0.08, 10.56], "O53": [10.43, 5.29, 2.9], "O54": [11.34, 1.49, 2.53], "O55": [7.36, 6.26, 6.75], "O56": [5.52, 7.23, 5.2], "O57": [8.68, 4.12, 5.49], "O58": [3.75, 9.01, 11.64], "O59": [9.81, 11.26, 0.18], "O60": [1.78, 3.25, 4.93], "O61": [10.53, 8.25, 11.41], "O62": [6.6, 7.56, 9.55], "O63": [9.93, 1.41, 5.13], "O64": [9.84, 5.5, 7.81], "O65": [6.07, 9.25, 0.84], "O66": [1.69, 0.32, 4.42], "O67": [11.75, 6.11, 0.35], "O68": [5.41, 0.83, 3.42], "O69": [0.8, 8.3, 4.4], "O70": [10.1, 8.11, 2.78], "O71": [1.58, 6.9, 2.04], "O72": [3.97, 3.02, 9.0], "O73": [4.21, 9.69, 8.34], "O74": [3.37, 7.13, 9.54], "O75": [4.88, 10.88, 5.86], "O76": [2.4, 1.2, 1.7], "O77": [0.5, 7.11, 8.93], "O78": [2.4, 7.83, 7.04], "O79": [4.92, 2.62, 1.3], "O80": [9.18, 8.35, 8.1], "O81": [8.06, 9.93, 10.06], "O82": [2.54, 0.83, 6.97], "O83": [7.84, 6.34, 3.25], "O84": [6.92, 0.94, 11.19], "O85": [3.41, 8.65, 3.8], "O86": [6.45, 0.52, 8.38], "O87": [5.79, 3.03, 6.52], "O88": [11.96, 4.01, 9.31], "O89": [1.6, 2.62, 10.98], "O90": [6.64, 9.19, 7.42], "O91": [9.86, 2.6, 12.53], "O92": [7.56, -0.02, 5.32], "O93": [5.54, 5.1, 8.67], "O94": [6.94, 5.09, 11.51], "O95": [2.67, 5.9, 4.26], "O96": [6.22, 9.33, 3.75], "O97": [4.9, 6.7, 2.41], "O98": [0.39, 9.89, 7.0], "O99": [1.85, 9.47, 9.71], "O100": [3.58, 5.05, -0.03], "O101": [11.72, 0.84, 9.28], "O102": [1.25, 4.02, 1.84], "O103": [11.96, 10.05, 2.72], "O104": [3.56, 4.73, 6.75], "O105": [7.18, 3.36, 3.02]}}, "gap_in_hse06_ev": 5.29, "gap_in_r2scan_ev": 4.23, "levels": [{"charges": "+2/+1", "above_valence_edge_in_hse06_ev": 1.66, "below_conduction_edge_in_hse06_ev": 3.64, "above_valence_edge_in_r2scan_ev": 0.74}, {"charges": "+1/0", "above_valence_edge_in_hse06_ev": 1.15, "below_conduction_edge_in_hse06_ev": 4.14, "above_valence_edge_in_r2scan_ev": 0.34}, {"charges": "+2/0", "above_valence_edge_in_hse06_ev": 1.4, "below_conduction_edge_in_hse06_ev": 3.89, "above_valence_edge_in_r2scan_ev": 0.54}], "vertical_levels": [{"from_charge": "+1", "to_charge": "0", "above_valence_edge_in_hse06_ev": 2.83, "below_conduction_edge_in_hse06_ev": 2.46}], "u_by_charge_in_hse06_ev": {"+1": -0.51}, "states_in_hse06": [{"charge": "+2", "unpaired_electrons": 0, "carriers": "bound", "lowest_of_the_charges_tried_at_fermi_levels": "below 1.40 eV", "correction_included_in_hse06_ev": 0.37, "new_bonds_between_anions": ["O43–O51 at 1.46 Å"], "trapped_pairs": [{"what": "two holes, in a new bond", "mainly_on": [{"atom": "O43", "bonds": "O at 1.46, Al at 1.85, La at 2.49, La at 2.54 Å"}, {"atom": "O51", "bonds": "O at 1.46, La at 2.56, La at 2.69, La at 2.77 Å"}]}], "other_minima": [{"uncorrected_energy_over_this_in_hse06_ev": 0.57, "unpaired_electrons": 0}], "unpaired_electrons_tried_in_either_method": [0], "starts": {"HSE06": 2, "r²SCAN": 11}, "largest_force_ev_per_angstrom": 0.021, "relaxed_positions_of_atoms_that_moved_over_0.15_angstrom": {"Al2": [7.73, 8.88, 8.8], "Al10": [7.31, 11.81, 9.61], "La22": [7.94, 2.15, 6.74], "La25": [10.59, 2.65, 10.41], "La33": [8.32, 9.48, 1.22], "La34": [8.01, 5.74, 9.34], "La36": [7.67, 8.37, 5.39], "La38": [5.72, 3.34, 10.77], "La41": [10.71, 9.96, 9.73], "O43": [8.64, 1.76, 9.14], "O46": [10.65, 2.89, 7.02], "O49": [9.34, 5.37, -0.72], "O51": [7.95, 3.05, 9.14], "O52": [3.93, 0.14, 10.48], "O62": [6.69, 7.69, 9.56], "O65": [6.18, 9.36, 0.7], "O79": [4.78, 2.73, 1.31], "O80": [9.27, 8.16, 8.42], "O81": [8.22, 10.32, 9.67], "O84": [6.63, 1.07, 11.09], "O86": [6.44, 0.59, 8.19], "O88": [12.11, 3.93, 9.19], "O93": [5.74, 5.06, 8.68], "O101": [11.51, 0.83, 9.25], "O104": [3.67, 4.89, 6.8]}}, {"charge": "+1", "unpaired_electrons": 1, "carriers": "bound", "correction_included_in_hse06_ev": 0.1, "atoms_with_most_spin": [{"atom": "O65", "spin": 0.92, "bonds": "La at 2.39, La at 2.66, La at 2.76 Å"}], "other_minima": [{"uncorrected_energy_over_this_in_hse06_ev": 0.22, "unpaired_electrons": 1}, {"uncorrected_energy_over_this_in_hse06_ev": 0.47, "unpaired_electrons": 1}], "unpaired_electrons_tried_in_either_method": [1], "starts": {"HSE06": 6, "r²SCAN": 7}, "largest_force_ev_per_angstrom": 0.033, "relaxed_positions_of_atoms_that_moved_over_0.15_angstrom": {"La28": [4.62, 11.4, 0.84], "La33": [8.57, 9.54, 1.17], "La37": [4.83, 7.07, -0.11], "La39": [1.1, 8.65, 0.45], "O49": [9.12, 5.79, -0.57], "O58": [3.89, 9.03, 11.59], "O61": [10.74, 8.4, 11.47], "O65": [6.22, 9.28, 0.82], "O80": [9.25, 8.34, 8.28], "O96": [6.16, 9.32, 3.59]}}, {"charge": "0", "unpaired_electrons": 0, "lowest_of_the_charges_tried_at_fermi_levels": "above 1.40 eV", "unpaired_electrons_tried_in_either_method": [0], "starts": {"HSE06": 2, "r²SCAN": 3}, "largest_force_ev_per_angstrom": 0.03}]}